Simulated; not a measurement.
{"formula": "Zr2Mn2In", "space_group": "Cmmm", "property": "electric field gradients and quadrupole couplings", "method": {"name": "r²SCAN", "program": "dft", "known_error": "In our tests on 74 crystals, none a known magnet or with a U, 83 quadrupole couplings lay typically 10% from the measured ones, but small ones can be far off, and in four salts with nearly degenerate d orbitals Fe's Mössbauer splittings were mostly 1.6 to 3 times too large."}, "notes": ["The gradients are for atoms at rest. Vzz is the tensor's principal value of largest size. A coupling is the size of eQVzz/h, for the isotope's tabulated quadrupole moment Q (Stone, IAEA, INDC(NDS)-0833, 2021).", "Spin–orbit coupling is left out, which can move the gradients at and beside In. In our tests it moved some heavy elements' by next to nothing, and Bi's in Bi₂Se₃ by over half.", "The gradients are those of the magnetic state, whose order, uneven filling of the orbitals or slight distortion can give a site a gradient or an asymmetry that the structure's symmetry forbids. Where it makes a site's atoms differ, the largest is given. An NQR line leaves out the hyperfine field of that order, which would split it.", "The remaining notes are on the crystal's structure and ground state.", "r²SCAN can give a metal moments that are too large, or that the real one lacks, and can choose the wrong order.", "r²SCAN's large moments on Mn made several metals' volumes over 5% too large in our tests."], "caution": "Some of these results are doubtful; see the notes after them.", "structure": {"cell": {"a": 4.567, "b": 14, "c": 3.078}, "sites": [["Zr", "4i", 0, 0.1208, 0], ["Mn", "4j", 0, 0.2984, 0.5], ["In", "2c", 0.5, 0, 0.5]], "relaxed_in": "r²SCAN", "starting_structure": "a calculated one from the Alexandria database"}, "values": {"sites": {"Zr": {"Vzz_1e21_V_per_m2": -3.01, "asymmetry": 0.32, "isotope": "91Zr", "quadrupole_coupling_size_MHz": 12.8, "highest_NQR_line_MHz": 3.76}, "Mn": {"Vzz_1e21_V_per_m2": 3.52, "asymmetry": 0.91, "isotope": "55Mn", "quadrupole_coupling_size_MHz": 28.1, "highest_NQR_line_MHz": 7.53}, "In": {"Vzz_1e21_V_per_m2": 12.6, "asymmetry": 0.24, "Vzz_axis": "along c (towards a neighbouring In)", "isotope": "115In", "quadrupole_coupling_size_MHz": 235, "highest_NQR_line_MHz": 38.9}}}, "ground_state": {"method": "r²SCAN", "program": "dft", "energy_above_hull_meV_per_atom": 129, "magnetic_order": "ferromagnetic", "kind_of_order_is_decided_in_this_method": false}, "notes_on_the_results": {"notes": ["By Löwdin's projections, In's p orbital along the axis of Vzz holds 0.73 electrons, and the two across it 0.97 each on average. These counts move charge from anions to cations, so they compare only between sites with like neighbours, and to about 0.03 electron. In our tests such counts followed large changes of a gradient, but not always those of about 10%.", "At Zr and Mn, a coarser mesh of k-points may change the gradient by up to a quarter, or by 0.04 × 10²¹ V/m² where it is small.", "Where the asymmetry is near 1, Vzz's sign and axis say little.", "The remaining notes are on the crystal's structure and ground state.", "The crystal's relaxation moved far from the starting structure.", "Another structure of this formula, one built by analogy with a form of Zr₂Ni₂In, in space group P4/mbm, lies 61 meV per atom below the crystal.", "The magnetic order is undecided, since the lowest states are too close to rank with confidence."]}, "run_times": {"this_property": ["r²SCAN single point with electric field gradients, 2 runs (5 atoms, spin-polarised): 64 s (1,950 k-points) and 68 s (3,888 k-points) on 16 vCPUs (AMD EPYC).", "r²SCAN single point (5 atoms, 936 k-points, spin-polarised): 52 s on 4 vCPUs (AMD EPYC).", "Together these used 39 vCPU-minutes."]}}